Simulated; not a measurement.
{"formula": "Ti2Ta3W", "space_group": "P-1", "property": "electric field gradients and quadrupole couplings", "method": {"name": "r²SCAN", "program": "dft", "known_error": "In our tests on 74 crystals, 83 quadrupole couplings of various elements lay typically 10% from the measured ones, and within 25% four times in five, though small ones can be far off."}, "notes": ["The gradients are for atoms at rest. Vzz is the tensor's principal value of largest size. A coupling is the size of eQVzz/h, for the isotope's tabulated quadrupole moment Q (Stone, IAEA, INDC(NDS)-0833, 2021). A site's number counts its element's sites in the structure's order.", "Spin–orbit coupling is left out, which can move the gradients at and beside Ta and W. In our tests it moved some heavy elements' by next to nothing, and Bi's in Bi₂Se₃ by over half.", "We haven't compared a gradient at W with measurement, so the known error doesn't cover it."], "caution": "Some of these results are doubtful; see the notes after them.", "values": {"sites": {"Ti1": {"Vzz_1e21_V_per_m2": 1.14, "asymmetry": 0.99, "isotope": "49Ti", "quadrupole_coupling_size_MHz": 6.79, "highest_NQR_line_MHz": 1.3}, "Ti2": {"Vzz_1e21_V_per_m2": 1.02, "asymmetry": 0.79, "Vzz_axis": "towards a neighbouring Ti", "isotope": "49Ti", "quadrupole_coupling_size_MHz": 6.08, "highest_NQR_line_MHz": 1.22}, "Ta1": {"Vzz_1e21_V_per_m2": -3.86, "asymmetry": 0.76, "isotope": "181Ta", "quadrupole_coupling_size_MHz": 296, "highest_NQR_line_MHz": 59.5}, "Ta2": {"Vzz_1e21_V_per_m2": -2.89, "asymmetry": 0.68, "isotope": "181Ta", "quadrupole_coupling_size_MHz": 221, "highest_NQR_line_MHz": 45.1}, "Ta3": {"Vzz_1e21_V_per_m2": -5.45, "asymmetry": 0.3, "isotope": "181Ta", "quadrupole_coupling_size_MHz": 418, "highest_NQR_line_MHz": 88.7}, "W": {"Vzz_1e21_V_per_m2": 2.66, "asymmetry": 0.87}}}, "structure": {"cell": {"a": 5.411, "b": 5.421, "c": 7.253, "alpha": 97.51, "beta": 97.94, "gamma": 95.16}, "sites": [["Ti", "2i", 0.098, 0.1238, 0.3654], ["Ti", "2i", 0.3765, 0.3546, 0.1179], ["Ta", "2i", 0.133, 0.4389, 0.7106], ["Ta", "2i", 0.1424, 0.7945, 0.0362], ["Ta", "2i", 0.3757, 0.7146, 0.4611], ["W", "2i", 0.3794, 0.0431, 0.7869]], "relaxed_in": "r²SCAN", "starting_structure": "a calculated one from the Alexandria database"}, "ground_state": {"method": "r²SCAN", "program": "dft", "energy_above_hull_meV_per_atom": 35, "magnetic_order": "none"}, "notes_on_the_results": {"notes": ["At Ta1, Ta2, Ta3 and W, a coarser mesh of k-points may change the gradient by up to a quarter, or by 0.04 × 10²¹ V/m² where it is small.", "Where the asymmetry is near 1, Vzz's sign and axis say little."]}, "run_times": {"this_property": ["r²SCAN single point with electric field gradients, 2 runs (12 atoms): 24 s (486 k-points) and 53 s (1,008 k-points) on 16 vCPUs (AMD EPYC)."]}}